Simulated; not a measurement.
{"formula": "Nb3Ge2", "space_group": "P4/mbm", "property": "phonon-limited electrical resistivity", "method": {"name": "Harmonic phonons and their coupling to the electrons by linear response in r²SCAN, without spin–orbit coupling, and then the Boltzmann equation, whose result our own script scales to the converged plasma energy", "program": "dft", "known_error": "In our tests it gave 0.35 to 1.6 times the measured resistivities of 37 compounds, and typically 0.85 times."}, "notes": ["The mesh of phonons stands for a supercell 12 Å wide. The electrons' smearing of 0.4 eV, with which the phonons were calculated, can hide a weak charge-density wave. For the sums over the Fermi surface, the phonons and their coupling were interpolated onto a much denser mesh.", "The resistivity that is given without an axis is the inverse of the conductivity's mean over directions, the mean free path is a mean too, and the plasma energy a root mean square.", "In our tests on 20 superconductors, λ in r²SCAN was typically 1.5 times the value inferred from experiment."], "caution": "Some of these results are doubtful; see the notes after them.", "structure": {"cell": {"a": 6.85, "c": 3.566}, "sites": [["Nb", "2a", 0, 0, 0], ["Nb", "4h", 0.1685, 0.6685, 0.5], ["Ge", "4g", 0.3673, 0.8673, 0]], "relaxed_in": "r²SCAN", "starting_structure": "a calculated one from the Open Quantum Materials Database"}, "values": {"resistivity_300K_microohm_cm": 64, "resistivity_by_axis_300K_microohm_cm": {"a": 51, "c": 130}, "resistivity_rise_300K_percent_per_K": 0.36, "resistivity_77K_microohm_cm": 10, "resistivity_of_8nm_wire_along_best_of_three_axes_300K_microohm_cm": 65, "current_weighted_mean_free_path_300K_nm": 2.7, "drude_lifetime_300K_fs": 5.5, "electronic_thermal_conductivity_by_wiedemann_franz_300K_W_per_m_K": 11, "plasma_energy_eV": 3.7, "plasma_energy_by_axis_eV": {"a": 4.1, "c": 2.6}, "root_mean_square_fermi_speed_1e6_m_per_s": 0.37, "states_of_both_spins_at_fermi_level_per_eV_per_atom": 0.66, "electron_phonon_coupling_lambda": 0.89, "transport_electron_phonon_coupling": 0.88, "phonon_energy_below_which_half_of_the_transport_coupling_lies_meV": 16, "phonon_energy_below_which_half_of_the_resistivity_at_77K_lies_meV": 14}, "ground_state": {"method": "r²SCAN", "program": "dft", "energy_above_hull_meV_per_atom": 42, "magnetic_order": "none"}, "notes_on_the_results": {"notes": ["The density of states is averaged over much less than 0.1 eV, and a mean over that range differs from it.", "In μΩ cm, the resistivity is 1207 times the transport coupling, λ_tr, over the square of the plasma energy in eV, times 0.96 for how fully 300 K excites the phonons, and times 0.87 for the rest: the current favours the states that scatter least, and the bands change within kT of the Fermi level. The rise with temperature and the value at 77 K are by Ziman's formula, which at 77 K lay 10 to 80% above the full Boltzmann equation in our tests.", "The mean free path is so short that a real crystal's resistivity would begin to saturate, below the value given. The wire is a square one along a, the best of three directions at right angles, whose walls scatter every electron diffusely. Wires in other directions may differ: in our two tests on cubic metals, they gave up to 7% more in NiAl, and about twice as much in ReO₃.", "The mean free path isn't scaled to the converged plasma energy, and its convergence with the mesh for the Fermi surface wasn't checked. With an eighth of the points on the mesh for the Fermi surface, the resistivity comes out within 1%, and the wire's differs by under 1%. The density of states on the mesh for the Fermi surface is 8% above the converged one, so λ is probably about as much too high. The figure that is given for the states at the Fermi level is the converged one, and not the mesh's. There were 2 runs, in which the phonons' mesh, the k-points and the Fermi surface's mesh stood for supercells of the following widths. At 12, 36 and 96 Å, the Fermi surface wasn't well resolved, and λ was 0.89. The run at 12, 36 and 144 Å gave this result. The phonons' own mesh wasn't refined. At q = (0.5, 0, 0) and q = (0.5, 0, 0.5) in the reciprocal axes of the cell that is given, where a distortion would double the primitive cell, the phonons are merely interpolated, so an instability there could be missed."]}, "run_times": {"this_property": ["r²SCAN single point, 2 runs (10 atoms): 4 s (72 k-points) and 27 s (504 k-points) on 4 vCPUs (AMD EPYC).", "r²SCAN relaxation (10 atoms, 216 k-points, 4 steps): 17 s on 4 vCPUs (Intel Xeon 6975P-C).", "r²SCAN DFPT electron–phonon coupling with its ground state, Boltzmann resistivity and Eliashberg equations, 2 runs (10 atoms, 216 k-points, 8-point q-mesh): 42 min (4,096-point fine k- and q-mesh) and 58 min (13,824-point fine k- and q-mesh) on 60 vCPUs (Intel Xeon).", "Together these used 100 vCPU-hours."]}}